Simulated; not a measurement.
{"formula": "Ba3In7Sn4", "space_group": "C2/m", "property": "plasma frequency and Fermi velocity", "method": {"name": "r²SCAN", "program": "The DFT code and BoltzTraP2 26.3.1", "known_error": "In our tests on 28 metals, its plasma frequencies missed the measured ones by 13% in the median and were mostly too high, most of all in the magnets Fe and FeSn, at 1.7 and 2.6 times the measured."}, "notes": ["BoltzTraP2 interpolated the bands from 7424 irreducible k-points. The sums over the Fermi surface are at 300 K, without spin–orbit coupling. The plasma frequency is Drude's, unscreened. All electrons are taken to have one mean free path λ, which isn't calculated. Correlations that make electrons heavier are left out.", "The remaining notes are on the crystal's structure and ground state.", "r²SCAN puts grey tin, the reference for Sn, about 0.1 eV per atom too far below white tin, the metal (against the real difference in Mehl et al., arXiv:2010.07168). So a metal's formation energy can be about 0.1 eV too high for each Sn atom, as our fit to measured intermetallics also finds, with a wide scatter. That changes its energy above the hull only where elemental Sn is a competing phase."], "values": {"plasma_frequency_eV": 2.89, "rms_fermi_velocity_1e5_m_per_s": 5.02, "resistivity_times_mean_free_path_1e-16_ohm_m2": 32.5, "lowest_plasma_frequency_eV": 2.74, "highest_plasma_frequency_eV": 3.13, "resistivity_times_mean_free_path_along_best_axis_1e-16_ohm_m2": 28.3, "resistivity_times_mean_free_path_along_worst_axis_1e-16_ohm_m2": 36.5}, "structure": {"cell": {"a": 19.023, "b": 4.88, "c": 11.638, "beta": 126.19}, "sites": [["Ba", "2a", 0, 0, 0], ["Ba", "4i", 0.3149, 0, 0.3135], ["In", "2c", 0, 0, 0.5], ["In", "4i", 0.1537, 0, 0.4331], ["In", "4i", 0.3228, 0, 0.9606], ["In", "4i", 0.4979, 0, 0.6999], ["Sn", "4i", 0.1311, 0, 0.8594], ["Sn", "4i", 0.3456, 0, 0.7197]], "relaxed_in": "r²SCAN", "starting_structure": "a calculated one from the Alexandria database"}, "ground_state": {"method": "r²SCAN", "program": "dft", "energy_above_hull_meV_per_atom": 56, "magnetic_order": "none"}, "notes_on_the_results": {"notes": ["The plasma frequency is 3.13 eV at 7° from the normal to the bc plane, 2.78 along b and 2.74 at 7° from c, with a root mean square of 2.89. On their own k-mesh, these sums have 0.39 states per eV and atom at the Fermi level.", "The resistivity times λ is 28.3 × 10⁻¹⁶ Ω m² at 3° from the normal to the bc plane, 33.8 along b and 36.5 at 3° from c, with a harmonic mean of 32.5."]}, "run_times": {"this_property": ["r²SCAN single point with band energies, 15 runs (14 atoms, 120 k-points): from 19 s (bands at 50 k-points) to 2.4 min (bands at 1,856 k-points) on 16 vCPUs (AMD EPYC), summing to 19 min.", "BoltzTraP2, band interpolation and Boltzmann transport, 5 runs (14 atoms): from 2 s (6 bands, 50 irreducible k-points) to 34 s (7 bands, 2,646 irreducible k-points) on 4 vCPUs (AMD EPYC), summing to 48 s.", "BoltzTraP2, band interpolation and Boltzmann transport (14 atoms, 7 bands, 7,424 irreducible k-points): 2.2 min on 32 vCPUs (AMD EPYC).", "Together these used 6.2 vCPU-hours."]}}